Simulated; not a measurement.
{"formula": "Ag2CoV2S6", "space_group": "C2/m", "property": "band gap and magnetic moments under pressure", "method": {"name": "r²SCAN, from cells of slightly less and more volume with the shape and atoms relaxed, at 0 K", "program": "dft", "known_error": "In our tests of r²SCAN on nine mostly stiff crystals without moments, the gap's dE/d ln V was on average 1.0 eV from the measured one and its dE/dP 7 meV per GPa, though a soft crystal's error per GPa can be many times that, and those tests say nothing of a magnet's slopes."}, "notes": ["The remaining notes are on the crystal's structure and ground state.", "r²SCAN can choose the wrong magnetic order, or give one to a crystal that really has none."], "caution": "Some of these results are doubtful; see the notes after them.", "values": {"gap_slope_with_pressure_meV_per_GPa": 25.4, "gap_slope_with_log_volume_eV": -1.4, "least_direct_gap_slope_with_log_volume_eV": null, "log_moment_slope_with_log_volume": 0.32, "hydrostatic_bulk_modulus_GPa": 55.2}, "structure": {"cell": {"a": 14.745, "b": 10.121, "c": 5.845, "beta": 102.93}, "sites": [["Ag", "4g", 0, 0.159, 0], ["Ag", "4h", 0, 0.3503, 0.5], ["Co", "4i", 0.2488, 0, 0.274], ["V", "8j", 0.2464, 0.1435, 0.7427], ["S", "4i", 0.1429, 0, 0.518], ["S", "4i", 0.3421, 0, 0.0011], ["S", "8j", 0.1618, 0.3344, 0.5363], ["S", "8j", 0.165, 0.1633, 0.055]], "relaxed_in": "r²SCAN", "starting_structure": "a calculated one from the Alexandria database"}, "ground_state": {"method": "r²SCAN", "program": "dft", "energy_above_hull_meV_per_atom": 45, "band_gap_eV": 0.49, "magnetic_order": "ferromagnetic", "kind_of_order_is_decided_in_this_method": false}, "notes_on_the_results": {"notes": ["With 2% less and more volume (steps of 0.02 in ln V), and the shape and atoms relaxed, in the same magnetic order, the pressure changes by +1.08 and −1.13 GPa, which is a bulk modulus of 55.2 GPa. Each 1% of volume changes a by −0.02%, b by 0.32% and c by 0.36%, and the angles too.", "The r²SCAN gap changes by +28 meV when squeezed and by −28 meV when stretched, so dE/d ln V is −1.40 eV and dE/dP is 25.4 meV per GPa.", "The least direct gap changes by +14 meV when squeezed and by −30 meV when stretched. Those make no single slope. The squeezed side alone gives a dE/d ln V of −0.72 eV and the stretched side −1.52, and neither counts as a result.", "The integral of the spin density's size, which is 0.39 μB per atom, changes by −0.65% when squeezed and by +0.65% when stretched, so d ln m/d ln V is 0.32. The net moment doesn't change.", "The remaining notes are on the crystal's structure and ground state.", "The crystal's relaxation began in space group C2/m with 11 atoms in the primitive cell, and didn't keep that symmetry.", "The magnetic order is undecided, since an order that lay near or below parallel spins in rougher runs has no final run on this structure.", "Without a U, the gap in r²SCAN of a compound with moments on an open d shell can be several times too narrow."]}, "run_times": {"this_property": ["r²SCAN relaxation in a fixed cell, 9 runs (44 atoms, 48 k-points, spin-polarised): from 2.0 min (3 steps) to 7.3 min (4 steps) on 16 vCPUs (Intel Xeon), summing to 34 min.", "r²SCAN single point, 3 runs (22 atoms, spin-polarised): from 29 s (96 k-points) to 43 s (120 k-points) on 16 vCPUs (Intel Xeon), summing to 1.8 min.", "r²SCAN single point with band energies, 3 runs (22 atoms, spin-polarised): from 45 s (96 k-points, bands at 52 k-points) to 72 s (120 k-points, bands at 53 k-points) on 16 vCPUs (Intel Xeon), summing to 3.1 min.", "Together these used 10 vCPU-hours."]}}